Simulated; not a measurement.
{"formula": "Al7BN8", "space_group": "Cm", "property": "point defect", "of": {"defect": "O on N's site", "site": ["N", "2a", 0.4203, 0, 0.6709]}, "method": {"name": "HSE06 supercell at one k-point, with the atoms relaxed from where r²SCAN left them after a search in PBEsol, and corrected for its size, with r²SCAN's changes of energy in a larger supercell of 240 atoms", "program": "VASP 6.6.1, with our DFT code for the band gap and the permittivities, and pydefect 0.10.1 for the correction", "known_error": "Twenty donors' levels were 0.13 eV from measured ones on average, but the eight deeper than 0.1 eV were 0.3 off and the worst 1.2; those tests had no larger supercell and no relaxation in the hybrid."}, "notes": ["Only the nearest neighbours are listed, so longer bonds may be left out. An element's sites are numbered in the order in which the structure lists them.", "The remaining notes are on the crystal's structure and ground state.", "The gap in r²SCAN is typically 20 to 30% too narrow, by our tests."], "caution": "Some of these results are doubtful; see the notes after them.", "structure": {"cell": {"a": 9.765, "b": 6.091, "c": 7.182, "beta": 132.7}, "sites": [["Al", "2a", 0, 0, 0], ["Al", "2a", 0.0951, 0, 0.6771], ["Al", "2a", 0.5158, 0, 0.004], ["Al", "4b", 0.2637, 0.2519, 0.5113], ["Al", "4b", 0.3422, 0.2446, 0.1726], ["B", "2a", 0.5887, 0, 0.6741], ["N", "2a", 0.3235, 0, 0.0039], ["N", "2a", 0.4203, 0, 0.6709], ["N", "2a", 0.7938, 0, 0.9766], ["N", "2a", 0.9055, 0, 0.6749], ["N", "4b", 0.0727, 0.2707, 0.5221], ["N", "4b", 0.1504, 0.2458, 0.1743]], "relaxed_in": "r²SCAN", "starting_structure": "an ordered model of a disordered alloy, made by putting other elements into a structure from the Materials Project or the Crystallography Open Database and relaxing it with the learned potential PET-OMat"}, "values": {"host_band_gap_eV": 5.06, "stable_charges": null, "transition_levels": [{"charges": "+1/-1", "above_valence_band_eV": null, "below_conduction_band_eV": null}]}, "ground_state": {"method": "r²SCAN", "program": "our DFT code", "energy_above_hull_meV_per_atom": 136, "magnetic_order": "none"}, "notes_on_the_results": {"notes": ["Charges from +1 to −1 were calculated, in a supercell of 96 atoms whose images lie 9.8 Å apart. There, at one mean-value k-point, away from Γ, VASP relaxed 35 defect structures with PBEsol, and then, with r²SCAN, the best at each charge that the defect held. A relaxation stops, often at its first step in the second functional, once it is predicted to gain under 4 meV more in the first or 8 meV in the second, and that gain is counted. One that runs out of steps may have up to 50 meV left. The size correction (after Kumagai and Oba) uses a static permittivity of 8.9 to 9.6 by axis. Each of three sites of N had its own search through the charges. The numbers here are for the site N2, on which the defect costs least in PBEsol at a charge of +1. Of the six sites that N has, only three were calculated.", "VASP then relaxed the perfect cell and three of the defect's structures in HSE06, on the same lattice. The perfect cell's atoms moved by up to 0.01 Å, which gained 0.01 eV, and the defect's structures were given the same moves beforehand. The valence-band top is the perfect cell's highest level, moved by r²SCAN's step from its k-point to the true top. The gap of 5.06 eV is HSE06's by our DFT code on r²SCAN's structure, less the 0.03 eV by which relaxing narrowed it at the cell's k-point.", "The study in r²SCAN has these doubts. At a charge of −1, but for the move of the conduction-band bottom to HSE06's, electrons are bound hardly more deeply than in the perfect crystal, if at all, and may lie on the host. So that charge isn't counted. Whether a charge more negative than +1 is stable isn't known, since that turns on an energy that this method can't give. The hybrid started only from its structures, so a level beside a charge of −1 isn't settled here either.", "With r²SCAN, VASP also relaxed the states that are stable or nearly so in a larger supercell, of 240 atoms whose images lie 14.4 Å apart, and corrected them likewise. That changed their energies by −0.01 eV at +1 and +0.12 eV at −1. HSE06 wasn't run in that cell, and its energies at those charges are given the same changes.", "As the Fermi level rises through the gap, the defect's charge seems to go from +1 to −1. (+1/−1) isn't settled: at a charge of 0, the search for a trapped electron found only one that has at most a quarter of its orbital on any one atom, and whose depth this method can't give. Such a carrier can still be a small polaron that one atom shares with its neighbours. By r²SCAN or r²SCAN+rVV10, with the self-interaction taken out, most that we examined had over two thirds of their orbital on seven atoms. Whatever that state's energy, the charges +1 and −1 cross 4.43 eV above the valence-band top and 0.62 eV below the conduction-band bottom, so the donor level is at least that deep. The charge of −1 may not be stable at all, since the state at a charge of 0 may lie lower.", "Counting from the valence-band top, the study from r²SCAN's energies, in HSE06's gap of 5.09 eV on r²SCAN's structure, has (+1/−1) unsettled at 4.57 eV. Not all of that study's levels are settled.", "At a charge of +1, it has 3 Al at 1.82 Å, where N had 1 B at 1.63 Å and 3 Al at 1.90 Å (of which 1 B is now 2.64 Å away), and lies 0.5 Å off the site. At a charge of −1, it has 3 Al at 1.82 Å, where N had 1 B at 1.63 Å and 3 Al at 1.90 Å (of which 1 B is now 2.67 Å away), and lies 0.5 Å off the site.", "The defect's own relaxation in HSE06 gained 0.01 eV at +1 and 0.01 eV at −1.", "The levels on the other sites are only for information, and are from r²SCAN's energies in the first supercell, counted from HSE06's valence-band top. On N4 it costs 0.49 eV more in mid-gap, and has (+1/−1) unsettled at 4.53 eV. On N6 it costs 0.57 eV more in mid-gap, and has (+1/−1) unsettled at 4.50 eV. So a lower state on another site may have been missed.", "These further numbers aren't settled. A state at a charge of 0 isn't counted, since a carrier is held only weakly or loosely, and a distortion that wasn't calculated might trap it. If it is counted, then by HSE06's own states, at +1, 0 and −1, the metastable (+1/0) lies 0.56 eV below the conduction-band bottom, and the uncounted state at a charge of 0 misses being stable by 0.06 eV.", "HSE06 often makes so wide a gap too narrow, by a few tenths of an eV or, in the widest, by over 2 eV, so levels may lie further from one edge or both than is given, and one just inside the true gap may be missed."]}, "run_times": {"this_property": ["Our DFT code, r²SCAN single point (16 atoms, 4×4×4 k-mesh): 10 s on 4 vCPUs (AMD EPYC).", "Our DFT code, HSE06 single point (16 atoms, 32 k-points): 18 s on 16 vCPUs (AMD EPYC).", "Our DFT code, r²SCAN single point with band energies (16 atoms, 108 k-points, bands at 4 k-points): 11 s on 4 vCPUs (AMD EPYC).", "Our DFT code, r²SCAN DFPT Γ-point phonons, permittivity and Born charges with their ground state (16 atoms, 4×4×4 k-mesh, further k-points of its own for the field's response): 24 s on 16 vCPUs (AMD EPYC).", "pydefect, finite-size charge corrections, 52 runs: 1 to 3 s each on 4 vCPUs, summing to 1.9 min.", "Its runs, timed or not, include those on the perfect crystal, and the semilocal search for the defect's structures."]}}